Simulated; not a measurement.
{"material": "Pb(111) on PtSi(011) (MnP structure)", "family": "metal films on silicides and a germanide", "design": {"metal": "Pb(111)", "substrate": "PtSi(011)"}, "interface": "Pb(111) on PtSi(011) (MnP structure)", "metal_structure": "fcc", "model": "A clean film on a clean face, at 0 K. It is strained to a common cell with at least six of its atoms to a layer, and never to a smaller one or a multiple of that, even where the two lattices match, so it usually meets the face at many different sites. The work of adhesion is the work to part them, or twice the metal's surface energy if that is less. The contact angle follows from it by the Young–Dupré equation.", "method": "r²SCAN+rVV10 with PAW at 450 eV, in the DFT code. The learned potential PET-MAD searched for the face's reconstruction and the film's placing, and DFT relaxed the lowest that it found, with the ceramic's lower half held and the film's outer layers rigid. There is no dipole correction. Each material's crystal and surface energy, and an insulator's band edges, were calculated once beforehand, and aren't among this design's timed runs.", "check_against_measurements": {"summary": "No measurement of wetting was found for these crystals, so the values are unchecked. On insulating oxides and halides, the same method's changes were 0.73 J/m² off, against 0.84 for predicting none.", "properties": {}}, "work_of_adhesion_J_per_m2": 0.93, "work_to_part_J_per_m2": 1.32, "work_to_part_before_sides_relax_J_per_m2": 1.62, "work_to_part_by_PET_MAD_J_per_m2": 1.01, "given_back_as_sides_relax_J_per_m2": {"film": 0.28, "ceramic": 0.03}, "contact_angle_degrees": 0, "metal_surface_energy_J_per_m2": 0.47, "ceramic_surface_energy_mean_of_both_faces_J_per_m2": 1.5, "first_layer_above_highest_ceramic_atom_angstrom": 2.14, "first_layer_to_nearest_ceramic_atom": {"Pb–Si": {"least_angstrom": 2.75, "mean_angstrom": 2.97, "film_atoms": 11, "film_atoms_near_the_least": 9, "near_means_within_angstrom": 0.35}, "Pb–Pt": {"least_angstrom": 3.03, "mean_angstrom": 3.43, "film_atoms": 11, "film_atoms_near_the_least": 6, "near_means_within_angstrom": 0.35}}, "in_the_top_angstrom_of_a_cell_of_the_bare_face": "2 Si and 2 Pt", "area_angstrom2": 116.6, "film_principal_strains": [0.0548, -0.054], "angle_as_laid_between_film_shortest_in_plane_bond_and_face_shortest_repeat_degrees": 10.0, "k_mesh": [3, 2, 1], "crystals": ["PtSi is indexed in Pnma, with a = 5.602 Å, b = 3.598 Å, c = 5.934 Å, as DFT relaxed it. It started from the Crystallography Open Database's entry 2106969, which PET-MAD relaxed first."], "structure_relaxed_by_PET_MAD": {"cell_angstrom": [[5.602, 6.94, 0.0], [-11.204, 6.94, 0.0], [0.0, 0.0, 30.104]], "elements": ["Si", "Si", "Si", "Si", "Si", "Si", "Pt", "Pt", "Pt", "Pt", "Pt", "Pt", "Pt", "Pt", "Pt", "Pt", "Pt", "Pt", "Si", "Si", "Si", "Si", "Si", "Si", "Si", "Si", "Si", "Si", "Si", "Si", "Pt", "Pt", "Pt", "Pt", "Pt", "Pt", "Pt", "Pt", "Pt", "Pt", "Pt", "Pt", "Si", "Si", "Si", "Si", "Si", "Si", "Si", "Si", "Si", "Si", "Si", "Si", "Pt", "Pt", "Pt", "Pt", "Pt", "Pt", "Pt", "Pt", "Pt", "Pt", "Pt", "Pt", "Si", "Si", "Si", "Si", "Si", "Si", "Pb", "Pb", "Pb", "Pb", "Pb", "Pb", "Pb", "Pb", "Pb", "Pb", "Pb", "Pb", "Pb", "Pb", "Pb", "Pb", "Pb", "Pb", "Pb", "Pb", "Pb", "Pb", "Pb", "Pb", "Pb", "Pb", "Pb", "Pb", "Pb", "Pb", "Pb", "Pb", "Pb", "Pb", "Pb", "Pb", "Pb", "Pb", "Pb", "Pb", "Pb", "Pb", "Pb", "Pb"], "positions_angstrom": [[-3.781, 9.921, 5.501], [1.821, 2.981, 5.501], [-3.781, 2.981, 5.501], [-10.222, 6.449, 5.5], [0.982, 6.449, 5.5], [-4.62, 6.449, 5.5], [-2.814, 11.982, 6.463], [2.788, 5.042, 6.463], [-2.814, 5.042, 6.463], [-5.586, 8.509, 6.464], [0.016, 1.569, 6.464], [0.016, 8.509, 6.464], [-5.563, 4.416, 6.581], [-5.563, 11.356, 6.581], [0.04, 4.416, 6.581], [-2.838, 7.888, 6.579], [-8.44, 7.888, 6.579], [2.764, 7.888, 6.579], [-1.79, 9.931, 7.358], [-7.392, 9.931, 7.358], [-1.79, 2.991, 7.358], [-6.612, 6.46, 7.358], [4.593, 6.46, 7.358], [-1.009, 6.46, 7.358], [-3.863, 11.59, 8.529], [1.74, 4.65, 8.529], [-3.863, 4.65, 8.529], [-4.541, 8.12, 8.53], [-10.143, 8.12, 8.53], [1.061, 8.12, 8.53], [-8.436, 6.689, 9.333], [2.769, 6.689, 9.333], [-2.833, 6.689, 9.333], [-5.57, 10.158, 9.333], [0.032, 3.218, 9.333], [0.032, 10.158, 9.333], [-5.634, 6.12, 9.64], [-5.634, 13.063, 9.606], [-0.033, 6.115, 9.624], [-2.77, 9.591, 9.632], [-8.372, 9.594, 9.633], [-2.767, 2.655, 9.627], [-7.375, 4.701, 10.501], [-7.364, 11.638, 10.49], [-1.769, 4.698, 10.497], [-1.022, 8.171, 10.471], [-6.642, 8.165, 10.509], [-1.029, 1.225, 10.491], [-9.413, 6.418, 11.655], [1.826, 6.405, 11.621], [-3.798, 6.417, 11.637], [-4.609, 9.888, 11.618], [1.011, 2.924, 11.632], [-4.589, 2.965, 11.644], [-2.76, 8.494, 12.407], [-8.369, 8.47, 12.454], [2.832, 8.481, 12.403], [-5.645, 11.937, 12.394], [-0.013, 5.0, 12.422], [-5.625, 5.019, 12.459], [0.028, 7.836, 12.605], [-5.588, 7.852, 12.662], [-0.008, 0.9, 12.644], [-2.811, 11.317, 12.641], [2.79, 4.371, 12.639], [-2.794, 4.396, 12.648], [-7.465, 6.464, 13.523], [3.793, 6.443, 13.562], [-1.787, 6.48, 13.508], [-0.959, 9.915, 13.507], [-6.577, 9.948, 13.54], [-0.969, 2.991, 13.515], [-3.945, 9.006, 15.105], [0.487, 12.859, 15.374], [-0.666, 9.872, 16.267], [-6.555, 11.758, 15.915], [-7.748, 8.493, 15.906], [-3.134, 12.19, 15.816], [-9.597, 14.538, 15.175], [-10.047, 11.304, 15.283], [-5.443, 15.018, 15.669], [-12.829, 13.566, 16.263], [-8.209, 17.363, 15.832], [-2.565, 10.093, 18.926], [-3.67, 6.993, 18.762], [1.206, 10.749, 18.921], [-5.026, 12.656, 18.882], [-6.04, 9.484, 18.731], [-1.438, 13.232, 18.644], [-7.527, 15.108, 18.433], [-8.588, 11.974, 18.659], [-3.978, 15.785, 18.836], [-10.937, 14.479, 18.904], [-12.068, 11.291, 18.783], [-0.632, 11.23, 21.743], [-1.65, 8.076, 21.743], [-2.669, 4.921, 21.743], [-3.178, 13.754, 21.743], [-4.197, 10.6, 21.743], [-5.215, 7.445, 21.743], [-5.725, 16.278, 21.743], [-6.743, 13.123, 21.743], [-7.762, 9.969, 21.743], [-9.29, 15.647, 21.743], [-10.308, 12.492, 21.743], [-3.688, 8.707, 24.604], [0.896, 12.492, 24.604], [-0.122, 9.338, 24.604], [-6.234, 11.23, 24.604], [-7.253, 8.076, 24.604], [-2.669, 11.861, 24.604], [-8.78, 13.754, 24.604], [-9.799, 10.6, 24.604], [-5.215, 14.385, 24.604], [-12.345, 13.123, 24.604], [-7.762, 16.909, 24.604]]}, "structure_relaxed_by_DFT": {"cell_angstrom": [[5.602, 6.94, 0.0], [-11.204, 6.94, 0.0], [0.0, 0.0, 30.104]], "elements": ["Si", "Si", "Si", "Si", "Si", "Si", "Pt", "Pt", "Pt", "Pt", "Pt", "Pt", "Pt", "Pt", "Pt", "Pt", "Pt", "Pt", "Si", "Si", "Si", "Si", "Si", "Si", "Si", "Si", "Si", "Si", "Si", "Si", "Pt", "Pt", "Pt", "Pt", "Pt", "Pt", "Pt", "Pt", "Pt", "Pt", "Pt", "Pt", "Si", "Si", "Si", "Si", "Si", "Si", "Si", "Si", "Si", "Si", "Si", "Si", "Pt", "Pt", "Pt", "Pt", "Pt", "Pt", "Pt", "Pt", "Pt", "Pt", "Pt", "Pt", "Si", "Si", "Si", "Si", "Si", "Si", "Pb", "Pb", "Pb", "Pb", "Pb", "Pb", "Pb", "Pb", "Pb", "Pb", "Pb", "Pb", "Pb", "Pb", "Pb", "Pb", "Pb", "Pb", "Pb", "Pb", "Pb", "Pb", "Pb", "Pb", "Pb", "Pb", "Pb", "Pb", "Pb", "Pb", "Pb", "Pb", "Pb", "Pb", "Pb", "Pb", "Pb", "Pb", "Pb", "Pb", "Pb", "Pb", "Pb", "Pb"], "positions_angstrom": [[-3.781, 9.921, 5.501], [1.821, 2.981, 5.501], [-3.781, 2.981, 5.501], [-10.222, 6.449, 5.5], [0.982, 6.449, 5.5], [-4.62, 6.449, 5.5], [-2.814, 11.982, 6.463], [2.788, 5.042, 6.463], [-2.814, 5.042, 6.463], [-5.586, 8.509, 6.464], [0.016, 1.569, 6.464], [0.016, 8.509, 6.464], [-5.563, 4.416, 6.581], [-5.563, 11.356, 6.581], [0.04, 4.416, 6.581], [-2.838, 7.888, 6.579], [-8.44, 7.888, 6.579], [2.764, 7.888, 6.579], [-1.79, 9.931, 7.358], [-7.392, 9.931, 7.358], [-1.79, 2.991, 7.358], [-6.612, 6.46, 7.358], [4.593, 6.46, 7.358], [-1.009, 6.46, 7.358], [-3.863, 11.59, 8.529], [1.74, 4.65, 8.529], [-3.863, 4.65, 8.529], [-4.541, 8.12, 8.53], [-10.143, 8.12, 8.53], [1.061, 8.12, 8.53], [-8.436, 6.689, 9.333], [2.769, 6.689, 9.333], [-2.833, 6.689, 9.333], [-5.57, 10.158, 9.333], [0.032, 3.218, 9.333], [0.032, 10.158, 9.333], [-5.637, 6.128, 9.616], [-5.635, 13.075, 9.593], [-0.032, 6.129, 9.625], [-2.771, 9.605, 9.629], [-8.365, 9.6, 9.607], [-2.765, 2.662, 9.622], [-7.358, 4.704, 10.48], [-7.351, 11.637, 10.478], [-1.76, 4.698, 10.483], [-1.046, 8.176, 10.458], [-6.652, 8.164, 10.49], [-1.045, 1.225, 10.481], [-9.414, 6.412, 11.638], [1.822, 6.392, 11.603], [-3.79, 6.414, 11.629], [-4.613, 9.88, 11.612], [0.998, 2.908, 11.618], [-4.6, 2.949, 11.629], [-2.776, 8.484, 12.431], [-8.351, 8.458, 12.383], [2.825, 8.463, 12.394], [-5.649, 11.924, 12.36], [-0.03, 4.976, 12.381], [-5.624, 5.004, 12.423], [0.026, 7.826, 12.559], [-5.584, 7.853, 12.612], [-0.009, 0.894, 12.61], [-2.815, 11.315, 12.579], [2.78, 4.365, 12.601], [-2.803, 4.392, 12.609], [-7.454, 6.459, 13.492], [3.818, 6.415, 13.543], [-1.781, 6.465, 13.496], [-0.981, 9.903, 13.468], [-6.594, 9.941, 13.541], [-0.999, 2.975, 13.512], [-4.036, 9.043, 15.144], [0.483, 12.859, 15.343], [-0.596, 9.823, 16.188], [-6.484, 11.77, 15.922], [-7.77, 8.533, 15.961], [-3.021, 12.229, 15.846], [-9.564, 14.55, 15.14], [-9.989, 11.347, 15.2], [-5.384, 15.052, 15.658], [-12.828, 13.6, 16.242], [-8.266, 17.384, 15.857], [-2.512, 10.031, 18.918], [-3.671, 6.954, 18.721], [1.198, 10.698, 18.905], [-5.06, 12.582, 18.878], [-6.007, 9.436, 18.62], [-1.412, 13.207, 18.727], [-7.517, 15.064, 18.336], [-8.542, 11.918, 18.592], [-3.979, 15.733, 18.856], [-10.875, 14.389, 18.937], [-12.077, 11.225, 18.839], [-0.647, 11.256, 21.662], [-1.666, 8.101, 21.662], [-2.684, 4.946, 21.662], [-3.194, 13.779, 21.662], [-4.212, 10.625, 21.662], [-5.231, 7.47, 21.662], [-5.74, 16.303, 21.662], [-6.758, 13.148, 21.662], [-7.777, 9.994, 21.662], [-9.305, 15.672, 21.662], [-10.324, 12.517, 21.662], [-3.703, 8.732, 24.523], [0.881, 12.517, 24.523], [-0.138, 9.363, 24.523], [-6.249, 11.256, 24.523], [-7.268, 8.101, 24.523], [-2.684, 11.886, 24.523], [-8.796, 13.779, 24.523], [-9.814, 10.625, 24.523], [-5.231, 14.41, 24.523], [-12.361, 13.148, 24.523], [-7.777, 16.934, 24.523]]}, "work_of_adhesion_is_capped": "The calculated work to part is larger than the metal's own work of cohesion, so the work of adhesion is the latter. The work to part is the interface's, and a margin of under about 0.1 J/m² doesn't settle which would break first.", "run_times": ["search of a film's placings with PET-MAD (116 atoms): 52 s on 16 vCPUs (AMD EPYC).", "r²SCAN+rVV10 relaxation of a slab, 5 runs (44 to 116 atoms): 29 to 275 s each on 16 vCPUs (AMD EPYC)."]}